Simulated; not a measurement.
{"formula": "Sr3TeSe2", "space_group": "P-3m1", "property": "relaxed structure and formation energy", "method": {"name": "r²SCAN+rVV10", "program": "dft", "known_error": "On compounds with a large volume per atom in our tests, it missed measured formation enthalpies by 0.06 eV per atom and volumes by 1.7% on average. Its competing phases and elements may have used any of our builds. Put on one zero, their energies agreed within 0.13 meV per atom in nine of ten, but about one magnetic run in fifty ended in another state."}, "notes": ["A learned potential took the relaxation's first steps, and DFT finished it. No distortion of lower symmetry was looked for, except any that an order of spins or orbitals brings, so the crystal may be unstable against one.", "The values with spin–orbit coupling rest on a further run, with no atom moved. All the others leave it out.", "The hull is built from a list of measured and predicted phases of these elements, in the same method. Most of those were relaxed by a learned potential and then loosely by DFT, which in a few left the potential's cell as it was.", "A label such as Sr1 counts that element's sites, in the structure's order.", "The formation energy is relative to fcc Sr (ferromagnetic in r²SCAN+rVV10, unlike the real metal; the moments lower that metal by about 8 meV per Sr atom), trigonal Te and trigonal Se.", "Our list of phases has no other structure of this formula, so none was compared.", "The gap in r²SCAN+rVV10 is typically 20 to 30% too narrow, by our tests.", "With spin–orbit coupling a gap in r²SCAN+rVV10 is usually too narrow, so it needn't be nearer the real one than the gap without."], "values": {"formation_energy_eV_per_atom": -2.257, "energy_above_hull_meV_per_atom": 15, "cohesive_energy_eV_per_atom": 4.55, "band_gap_eV": 2.12, "gap_is_direct": false, "least_direct_gap_eV": 2.72, "density_g_per_cm3": 4.67, "volume_Å3_per_atom": 32.5, "magnetic_order": "none", "formation_energy_with_spin_orbit_eV_per_atom": -2.254, "band_gap_with_spin_orbit_eV": 1.88, "least_direct_gap_with_spin_orbit_eV": 2.62, "dimensions_of_bonding": 3, "is_polar": false, "nearest_neighbours_Å": {"Sr–Se": 3.15, "Sr–Te": 3.28}, "neighbours": {"Sr1": "6 Se at 3.15 Å [SrSe₆ octahedron]", "Sr2": "3 Se at 3.15 Å and 3 Te at 3.28 Å [SrSe₃Te₃ octahedron]", "Te": "6 Sr at 3.28 Å", "Se": "6 Sr at 3.15 Å"}, "lowest_mixture_of_other_formulas": [{"formula": "SrSe", "space_group": "Fm-3m", "share_of_atoms": 0.667, "formation_energy_eV_per_atom": -2.388, "structure_is_from": "the Materials Project"}, {"formula": "SrTe", "space_group": "Fm-3m", "share_of_atoms": 0.333, "formation_energy_eV_per_atom": -2.04, "structure_is_from": "the Materials Project"}], "energy_above_that_mixture_meV_per_atom": 15}, "structure": {"cell": {"a": 4.51, "c": 11.07}, "sites": [["Sr", "1a", 0, 0, 0], ["Sr", "2d", "1/3", "2/3", 0.3195], ["Te", "1b", 0, 0, 0.5], ["Se", "2d", "1/3", "2/3", 0.8403]], "relaxed_in": "r²SCAN+rVV10", "before_relaxation": {"source": "a calculated one from the Open Quantum Materials Database", "space_group": "P-3m1", "cell": {"a": 4.539, "c": 11.16}, "sites": [["Sr", "1a", 0, 0, 0], ["Sr", "2d", "1/3", "2/3", 0.3194], ["Te", "1b", 0, 0, 0.5], ["Se", "2d", "1/3", "2/3", 0.8403]]}}, "notes_on_the_results": {"notes": ["Through its 6 Se, Sr1 shares edges with 12 Sr, and corners with 6 Sr (Sr–Se–Sr 180°). Through its 3 Te and 3 Se, Sr2 shares edges with 12 Sr, and corners with 6 Sr (Sr–Se/Te–Sr 180°).", "The relaxed crystal is itself among the listed phases, one from OQMD.", "No moments survive from a start with parallel spins.", "The band gap is indirect, from Γ to M. The least direct gap lies at M."]}, "run_times": {"relaxation_and_ground_state": ["The learned potential PET-MAD, first guess at the structure, which DFT may not use (6 atoms): 17 s on 4 vCPUs (AMD EPYC).", "r²SCAN+rVV10 single point, 3 runs (6 atoms): from 6 s (36 k-points) to 10 s (50 k-points, spin-polarised) on 4 vCPUs (AMD EPYC), summing to 24 s.", "r²SCAN+rVV10 relaxation (6 atoms, 50 k-points, 4 steps): 11 s on 4 vCPUs (AMD EPYC).", "r²SCAN+rVV10 single point with band energies, 2 runs (6 atoms, 50 k-points): 8 s (bands at 20 k-points) and 11 s (bands at 52 k-points) on 4 vCPUs (AMD EPYC).", "r²SCAN+rVV10+SOC single point with band energies (6 atoms, 36 k-points, bands at 8 k-points): 12 s on 4 vCPUs (AMD EPYC).", "r²SCAN+rVV10+SOC single point with band energies (6 atoms, 36 k-points, with a search for the band edges over many further k-points): 6 s on 16 vCPUs (AMD EPYC).", "Together these used 7.1 vCPU-minutes."]}}